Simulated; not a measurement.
{"formula": "Sr3Y3MgS8", "space_group": "R-3m", "property": "electric field gradients and quadrupole couplings", "method": {"name": "r²SCAN+rVV10", "program": "dft", "known_error": "In our tests on 74 crystals, 83 quadrupole couplings of various elements lay typically 10% from the measured ones, and within 25% four times in five, though small ones can be far off."}, "notes": ["The gradients are for atoms at rest. Vzz is the tensor's principal value of largest size. A coupling is the size of eQVzz/h, for the isotope's tabulated quadrupole moment Q (Stone, IAEA, INDC(NDS)-0833, 2021). A site's number counts its element's sites in the structure's order."], "caution": "Some of these results are doubtful; see the notes after them.", "values": {"sites": {"Sr": {"Vzz_1e21_V_per_m2": -3.12, "asymmetry": 0.53, "isotope": "87Sr", "quadrupole_coupling_size_MHz": 23.0, "highest_NQR_line_MHz": 3.75}, "Y": {"Vzz_1e21_V_per_m2": 2.77, "asymmetry": 0.86}, "Mg": {"Vzz_1e21_V_per_m2": 0.08, "asymmetry": 0.0, "Vzz_axis": "along c", "isotope": "25Mg", "quadrupole_coupling_size_MHz": 0.377, "highest_NQR_line_MHz": 0.113}, "S1": {"Vzz_1e21_V_per_m2": 0.35, "asymmetry": 0.0, "isotope": "33S", "quadrupole_coupling_size_MHz": 0.584, "highest_NQR_line_MHz": 0.292}, "S2": {"Vzz_1e21_V_per_m2": -0.7, "asymmetry": 0.68, "isotope": "33S", "quadrupole_coupling_size_MHz": 1.17, "highest_NQR_line_MHz": 0.629}}}, "structure": {"cell": {"a": 7.928, "c": 20.342}, "sites": [["Sr", "9d", 0.5, 0, 0.5], ["Y", "9e", 0.5, 0, 0], ["Mg", "3a", 0, 0, 0], ["S", "6c", 0, 0, 0.2569], ["S", "18h", 0.1627, 0.8373, 0.0729]], "relaxed_in": "r²SCAN+rVV10", "starting_structure": "a calculated one from the Alexandria database"}, "ground_state": {"method": "r²SCAN+rVV10", "program": "dft", "energy_above_hull_meV_per_atom": 54, "magnetic_order": "none"}, "notes_on_the_results": {"notes": ["At Sr, Y, S1 and S2, a coarser mesh of k-points may change the gradient by up to a quarter, or by 0.04 × 10²¹ V/m² where it is small.", "Where the asymmetry is near 1, Vzz's sign and axis say little.", "The remaining notes are on the crystal's structure and ground state.", "The ground state's Fermi level lies about 0.6 eV above a gap of about 2.0 eV, with 1 electron between them for every 15 atoms."]}, "run_times": {"this_property": ["r²SCAN+rVV10 single point with electric field gradients, 2 runs (15 atoms): 9 s (320 k-points) and 14 s (8×8×8 k-mesh) on 16 vCPUs (AMD EPYC)."]}}